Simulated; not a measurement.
{"formula": "LiH", "space_group": "Fm-3m", "property": "sound speeds, the Debye temperature, and rough estimates of the thermal conductivity", "method": {"name": "Christoffel's equation for sound, starting from the crystal as relaxed in r²SCAN", "program": "dft", "run_in": "r²SCAN", "by_quantity": ["Debye temperature, longitudinal speed of sound, transverse speed of sound: r²SCAN, from the elastic constants"], "in_general": "The elastic constants, from strained cells in the ground state's own method, give the speeds and the Debye temperature. Cahill's model gives the conductivity of a glass, and Slack's formula a rough one for the crystal, with no scattering calculated and the anharmonicity guessed from Poisson's ratio. In our test on 51 measured crystals, with r²SCAN's elastic constants, Slack's was typically off by a factor of 2.6, either way. The ground state's own program gives the stresses. Our own scripts fit the elastic constants to them, and apply the published formulas."}, "values": {"longitudinal_sound_speed_of_a_polycrystal_in_km/s": 10.77, "shear_sound_speed_of_a_polycrystal_in_km/s": 7.35, "Debye_mean_of_the_sound_speeds_in_km/s": 7.98, "highest_sound_speed_in_any_direction_in_km/s": 11.31, "lowest_sound_speed_in_any_direction_in_km/s": 6.56, "acoustic_impedance_of_a_polycrystal_in_MRayl": 8.8, "Debye_temperature_from_the_elastic_constants_in_K": 1186, "least_lattice_thermal_conductivity_at_300_K_by_Cahill's_model_in_W/(m_K)": 1.88, "lattice_thermal_conductivity_at_300_K_by_Slack's_formula_in_W/(m_K)": 122.1}, "structure": {"cell": {"a": 4.006}, "sites": [["Li", "4a", 0, 0, 0], ["H", "4b", 0.5, 0.5, 0.5]], "relaxed_in": "r²SCAN", "starting_structure": "a measured one, of the deuterated compound, from the Crystallography Open Database"}, "notes_on_the_results": {"notes": ["Sound, from the elastic constants by the DFT code's r²SCAN: in a polycrystal 10.77 km/s lengthwise and 7.35 in shear, from a bulk modulus of 36.1 GPa, a shear modulus of 44.4 GPa and a density of 0.82 g/cm³. Its acoustic impedance is 8.8 MRayl.", "The three waves' speeds in km/s are 10.07, 7.93 and 7.93 along a. Over all directions they range from 6.56 to 11.31.", "Debye temperature: 1186 K, from a mean speed of 7.98 km/s, which is over the single crystal's directions and weights the slowest waves most.", "Cahill's model gives 1.88 W/(m K) at 300 K for the conductivity that its lattice would have as a glass, which is roughly the least that it could have.", "Slack's formula gives 120 W/(m K) at 300 K, for 2 atoms in the primitive cell and a Grüneisen parameter of 0.88, which is only guessed from Poisson's ratio, 0.06. No scattering of phonons was calculated."]}, "run_times": {"this_calculation": ["r²SCAN relaxation in a fixed cell for the elastic constants, 2 runs (2 atoms, 10×10×10 k-mesh, 1 step): 1 s each on 4 vCPUs (Intel Xeon)."]}}